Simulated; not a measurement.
{"formula": "Ag2CdGeS4", "space_group": "I-42m", "property": "relaxed structure and formation energy", "method": {"name": "r²SCAN", "program": "dft", "known_error": "On compounds other than oxides and halides in our tests, it missed measured formation enthalpies by 0.06 eV per atom and volumes by 1.6% on average. Its competing phases and elements may have used one too. Put on one zero, their energies agreed within 0.13 meV per atom in nine of ten, but about one magnetic run in fifty ended in another state."}, "notes": ["A learned potential took the relaxation's first steps, and DFT finished it. No distortion of lower symmetry was looked for, except any that an order of spins or orbitals brings, so the crystal may be unstable against one.", "The hull is built from a list of measured and predicted phases of these elements, in the same method. Most of those were relaxed by a learned potential and then loosely by DFT, which in a few left the potential's cell as it was.", "In our tests the cohesive energies of 22 transition metals missed by 0.4 eV per atom on average, and a compound carries its elements' errors in proportion.", "The formation energy is relative to fcc Ag, hcp Cd, diamond Ge and orthorhombic S₈.", "r²SCAN puts Cu's and Ag's filled d levels too high, so such a compound's gap is typically 0.6 to 1.1 eV too narrow, and can close."], "values": {"formation_energy_eV_per_atom": -0.433, "energy_above_hull_meV_per_atom": 15, "cohesive_energy_eV_per_atom": 3.25, "band_gap_eV": 0.96, "gap_is_direct": true, "least_direct_gap_eV": 0.96, "density_g_per_cm3": 4.77, "volume_Å3_per_atom": 23.01, "magnetic_order": "none", "dimensions_of_bonding": 3, "is_polar": false, "nearest_neighbours_Å": {"Ge–S": 2.24, "Ag–S": 2.54, "Cd–S": 2.57}, "neighbours": {"Ag": "4 S at 2.54 Å [AgS₄ tetrahedron, angles 103 to 113°]", "Cd": "4 S at 2.57 Å [CdS₄ tetrahedron, angles 106 to 117°]", "Ge": "4 S at 2.24 Å [GeS₄ tetrahedron]", "S": "1 Ge at 2.24 Å, 2 Ag at 2.54 Å and 1 Cd at 2.57 Å"}, "shortest_distances_of_other_pairs_Å": {"Ag–Ag": 3.96, "Cd–Ge": 3.96}, "lowest_mixture_of_other_formulas": [{"formula": "Ag4CdGe2S7", "space_group": "Cc", "share_of_atoms": 0.875, "formation_energy_eV_per_atom": -0.381, "structure_is_from": "the Materials Project"}, {"formula": "CdS", "space_group": "P6_3mc", "share_of_atoms": 0.125, "formation_energy_eV_per_atom": -0.81, "structure_is_from": "the Materials Project"}], "energy_above_that_mixture_meV_per_atom": 1}, "measured": ["Measured on CdAg2GeS4 (Pna21): band gap 2.32 eV (UV/vis/NIR diffuse reflectance).", "Measured on Ag2CdGeS4 (orthorhombic, Pna2_1, Pna21): band gap 2.32 eV.", "Measured on Ag2CdGeS4 (orthorhombic): density 4.827 g/cm³ (calculated from X-ray cell).", "Measured on Ag2CdGeS4 (orthorhombic, Pmn2_1, Pmn21): density 4.8334 g/cm³ (X-ray density)."], "structure": {"cell": {"a": 5.607, "c": 11.712}, "sites": [["Ag", "4d", 0, 0.5, 0.25], ["Cd", "2a", 0, 0, 0], ["Ge", "2b", 0, 0, 0.5], ["S", "8i", 0.2248, 0.2248, 0.3848]], "relaxed_in": "r²SCAN", "before_relaxation": {"source": "a calculated one from the Alexandria database", "space_group": "I-42m", "cell": {"a": 5.667, "c": 11.758}, "sites": [["Ag", "4d", 0, 0.5, 0.25], ["Cd", "2a", 0, 0, 0], ["Ge", "2b", 0, 0, 0.5], ["S", "8i", 0.2251, 0.2251, 0.3839]]}}, "notes_on_the_results": {"notes": ["Through its 4 S, Ag shares corners with 4 Ag (Ag–S–Ag 103°), 4 Cd and 4 Ge. Through its 4 S, Cd shares corners with 8 Ag and 4 Ge. Through its 4 S, Ge shares corners with 8 Ag and 4 Cd.", "The crystal lies 15 meV per atom above another structure of this formula, one from the Materials Project in space group Pna2_1. That structure has a formation energy of −0.448 eV per atom and 23.1 Å³ per atom, and is listed with 32 atoms in its primitive cell. On its own mesh of k-points, that structure's gap is 1.3 eV in r²SCAN. The Materials Project or the COD lists a sample in that space group.", "No moments survive from a start with parallel spins.", "The band gap is direct, at Γ."]}, "run_times": {"relaxation_and_ground_state": ["The learned potential PET-MAD, first guess at the structure, which DFT may not use (8 atoms): 12 s on 4 vCPUs (AMD EPYC).", "r²SCAN single point, 3 runs (8 atoms): from 9 s (256 k-points) to 13 s (200 k-points) on 4 vCPUs, summing to 33 s.", "r²SCAN relaxation (8 atoms, 147 k-points, 4 steps): 20 s on 4 vCPUs (Intel Xeon).", "r²SCAN single point with band energies, 2 runs (8 atoms, 147 k-points): 10 s (bands at 3 k-points) and 20 s (bands at 70 k-points) on 4 vCPUs (AMD EPYC).", "Together these used 6.3 vCPU-minutes."]}}